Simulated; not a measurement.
{"formula": "Co21Ge2B6", "space_group": "Fm-3m", "property": "lattice thermal conductivity", "of": {"temperature_K": 600}, "method": {"name": "the phonons' Boltzmann equation with three-phonon, four-phonon and isotope scattering but none by electrons or spins, and wave-like tunnelling between branches, on forces from r²SCAN", "program": "The DFT code, phono3py 4.13 and FourPhonon 1.3, with our own scripts for the force constants", "known_error": "In our test on six metals, against the lattice's part in published calculations that have the electrons' scattering, three came within 15% and three were about 2 to 4 times too high, and four carbides and nitrides that we checked for their high values were 4 to 9 times too high."}, "notes": ["The crystal is taken as perfectly ordered, and any mixing of its elements on one kind of site, as in a solid solution, would usually lower the conductivity, and greatly if their masses differ widely.", "The conductivity is a mean over directions, for the perfect lattice as it is at 0 K, whether or not that survives to this temperature.", "The force constants were fitted to the forces in 28 randomly displaced supercells, without the long-range forces of Born charges, which need a gap.", "The forces are those of the ferromagnetic state that was calculated, at 0 K. Heat that the spins carry is left out, and so is their scattering of phonons. That scattering would lower the lattice's part, above all where the spins are disordered.", "In r²SCAN the crystal has no gap, or one of under 0.1 eV. Heat that electrons carry, which is most of a good metal's, is left out, and so is their scattering of phonons. In our test, InAs, InSb and black phosphorus, whose calculated gaps are under 0.1 eV, came within 13% of their measured conductivities. Cu, TiC and θ-TaN came within 15% of the lattice's part in published calculations that have that scattering, but W was 4 times as high. Al was about 2 to 3.5 times as high as published even without it. TiN, HfN, TaC and NbC, which were checked for their high values, were 4 to 9 times as high as published lattice parts.", "The strongest bonds set the cubic forces' share, which says little of a loosely held atom.", "The carriers' medians are weighted by the heat that each mode carries, and that of the free path needn't be the product of the other two. These medians follow whichever modes still carry the heat, so more scattering can raise them.", "Branches are counted from the lowest at each wavevector.", "The phonons' mesh has 125 wavevectors, and a listed mode's share of the heat is that of all its equivalent wavevectors together. The modes nearest Γ also stand for the longer waves that the mesh misses, so their shares, and those of the lowest frequencies, depend on the mesh.", "Tunnelling between branches is in the conductivity, and is left out of the shares of the heat and of the medians.", "The grains' walls are taken to scatter every phonon.", "An element's sites are numbered in the order in which the structure lists them.", "The heat capacity and the diffusivity too are the vibrations' alone.", "The supercells' electrons are smeared by 0.2 eV, which weakens any anomaly that comes from the Fermi surface.", "Wavevectors q are in the reciprocal axes of the conventional cell.", "The remaining notes are on the crystal's structure and ground state.", "r²SCAN puts the magnetic metals Cr, Fe and Co too low in energy beside many of their compounds, so one that has been made can seem unstable, most of all where that element is among its competing phases.", "r²SCAN can give a metal moments that are too large, or that the real one lacks, and can choose the wrong order."], "structure": {"cell": {"a": 10.384}, "sites": [["Co", "4a", 0, 0, 0], ["Co", "32f", 0.3802, 0.3802, 0.3802], ["Co", "48h", 0, 0.1698, 0.1698], ["Ge", "8c", 0.25, 0.25, 0.25], ["B", "24e", 0.2788, 0, 0]], "relaxed_in": "r²SCAN", "starting_structure": "a calculated one from the Materials Project"}, "values": {"conductivity_W_per_m_K": 2.8, "isotopically_pure_conductivity_W_per_m_K": 2.8, "conductivity_in_100_nm_grains_W_per_m_K": 2.4, "frequency_below_which_heat_is_carried_in_100_nm_grains_cm-1": {"50%": 71, "90%": 209}, "percent_of_heat_by_the_lowest_three_branches_in_100_nm_grains": 63, "lattice_thermal_diffusivity_mm2_per_s": 0.69, "isochoric_heat_capacity_MJ_per_m3_K": 4.1, "heat_carriers": {"median_free_path_nm": 19, "median_speed_km_per_s": 2.9, "median_lifetime_ps": 5.3, "percent_of_heat_capacity_that_carries_half_the_heat": 0.4}, "frequency_below_which_heat_is_carried_cm-1": {"50%": 70, "90%": 200}, "percent_of_heat_by_frequency_cm-1": {"0 to 50": 28, "50 to 75": 28, "75 to 100": 16, "100 to 125": 9, "125 to 150": 4, "150 to 175": 3, "175 to 200": 2, "200 to 225": 5, "225 to 250": 3, "over 250": 2}, "percent_of_heat_by_branch": {"1": 22, "2": 23, "3": 24, "4": 0, "5": 0, "6": 2, "7 to 87": 29}, "modes_that_carry_the_most_heat": [{"branch": 3, "at": "q = (1/5, 1/5, 1/5)", "equivalent_wavevectors": 8, "frequency_cm-1": 72, "speed_km_per_s": 5.8, "lifetime_ps": 5.6, "percent_of_heat": 13.5}, {"branch": 3, "at": "q = (2/5, 0, 0)", "equivalent_wavevectors": 6, "frequency_cm-1": 77, "speed_km_per_s": 5.5, "lifetime_ps": 6.0, "percent_of_heat": 9.5}, {"branch": 2, "at": "q = (1/5, 1/5, 1/5)", "equivalent_wavevectors": 8, "frequency_cm-1": 34, "speed_km_per_s": 3.0, "lifetime_ps": 14, "percent_of_heat": 9.0}, {"branch": 1, "at": "q = (1/5, 1/5, 1/5)", "equivalent_wavevectors": 8, "frequency_cm-1": 34, "speed_km_per_s": 3.0, "lifetime_ps": 14, "percent_of_heat": 9.0}, {"branch": 2, "at": "q = (2/5, 0, 0)", "equivalent_wavevectors": 6, "frequency_cm-1": 45, "speed_km_per_s": 3.3, "lifetime_ps": 9.4, "percent_of_heat": 5.2}, {"branch": 1, "at": "q = (2/5, 0, 0)", "equivalent_wavevectors": 6, "frequency_cm-1": 45, "speed_km_per_s": 3.3, "lifetime_ps": 9.4, "percent_of_heat": 5.2}, {"branch": 8, "at": "q = (2/5, 2/5, 0)", "equivalent_wavevectors": 12, "frequency_cm-1": 107, "speed_km_per_s": 3.8, "lifetime_ps": 3.0, "percent_of_heat": 3.8}, {"branch": 1, "at": "q = (2/5, 2/5, 0)", "equivalent_wavevectors": 12, "frequency_cm-1": 51, "speed_km_per_s": 2.7, "lifetime_ps": 5.2, "percent_of_heat": 3.3}], "heat_capacity_weighted_anharmonic_linewidth_percent_of_frequency": 2.7, "cubic_forces_at_classical_thermal_displacements_percent_of_harmonic": 24, "four_phonon_percent_of_heat_carrying_phonons_scattering": 11, "tunnelling_percent_of_conductivity": 17}, "ground_state": {"method": "r²SCAN", "program": "dft", "energy_above_hull_meV_per_atom": 27, "magnetic_order": "ferromagnetic"}, "notes_on_the_results": {"notes": ["The conductivity would be 12% higher without four-phonon scattering, and unchanged in the relaxation-time approximation.", "Our own correction for the longest sound waves, which phono3py's mesh samples poorly, gives 19% of the conductivity.", "Tunnelling isn't calculated again for the mean values without four-phonon scattering, with one isotope of each element and in grains, but is held at 0.47 W/(m K).", "By the fitted force constants, the lowest optical mode at Γ is 98 cm⁻¹, with 62% of its kinetic energy on Ge and 38% on Co (38% on Co2); and the lowest mode of the waves that double the cell, at L, is 74 cm⁻¹, moving the atoms mostly across the wavevector, with 71% of its kinetic energy on Co (41% on Co2 and 30% on Co3) and 25% on Ge.", "A separate calculation of its harmonic spectrum, by frozen waves, found no imaginary mode at its own wavevectors."]}, "run_times": {"this_property": ["Drawing of randomly displaced supercells: 2 s on 4 vCPUs (AMD EPYC).", "r²SCAN single point, 30 runs (spin-polarised): from 3.1 min (87 atoms, 32 k-points) to 9.7 min (145 atoms, 16 k-points) on 16 vCPUs (AMD EPYC), summing to 3.1 h.", "r²SCAN single point, 2 runs (145 atoms, 50 k-points, spin-polarised): 10 to 13 min each on 32 vCPUs (AMD EPYC).", "phono3py and FourPhonon, phonon Boltzmann transport with three-phonon scattering and randomly sampled four-phonon processes, after a fit of force constants to given forces (29 atoms, 125 three-phonon q-points): 70 s on 16 vCPUs (AMD EPYC).", "Together these used 62 vCPU-hours."]}}